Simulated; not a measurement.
{"formula": "ZrTaAl", "space_group": "Imma", "property": "relaxed structure and formation energy", "method": {"name": "r²SCAN", "program": "dft", "known_error": "On alloys and other crystals with few anions or none in our tests, it missed measured formation enthalpies by 0.05 eV per atom and volumes by 1.5% on average. Its competing phases and elements may have used any of our builds. Put on one zero, their energies agreed within 0.13 meV per atom in nine of ten, but about one magnetic run in fifty ended in another state."}, "notes": ["A learned potential took the relaxation's first steps, and DFT finished it. No distortion of lower symmetry was looked for, except any that an order of spins or orbitals brings, so the crystal may be unstable against one.", "The values with spin–orbit coupling rest on a further run, with no atom moved. All the others leave it out.", "The hull is built from a list of measured and predicted phases of these elements, in the same method. Most of those were relaxed by a learned potential and then loosely by DFT, which in a few left the potential's cell as it was.", "In our tests the cohesive energies of 22 transition metals missed by 0.4 eV per atom on average, and a compound carries its elements' errors in proportion.", "The states at the Fermi level are averaged over about 0.1 eV.", "The formation energy is relative to ω-Zr (lower in r²SCAN than its usual form), bcc Ta and fcc Al.", "Our list of phases has no other structure of this formula, so none was compared."], "values": {"formation_energy_eV_per_atom": -0.297, "energy_above_hull_meV_per_atom": 80, "cohesive_energy_eV_per_atom": 6.04, "band_gap_eV": 0.0, "states_at_fermi_level_per_eV_per_atom": 0.93, "unenhanced_sommerfeld_coefficient_mJ_per_K2_per_mol_of_atoms": 2.2, "density_g_per_cm3": 8.63, "volume_Å3_per_atom": 19.18, "magnetic_order": "none", "list_of_orders": [{"order": "parallel spins", "energy_meV_per_magnetic_atom": -0.9}, {"order": "no moments", "energy_meV_per_magnetic_atom": 0}], "formation_energy_with_spin_orbit_eV_per_atom": -0.298, "band_gap_with_spin_orbit_eV": 0.0, "states_at_fermi_level_with_spin_orbit_per_eV_per_atom": 0.94, "dimensions_of_bonding": 3, "is_polar": false, "nearest_neighbours_Å": {"Ta–Ta": 2.66, "Al–Al": 2.73, "Zr–Al": 3.13}, "neighbours": {"Zr": "6 Al (4 at 3.13 and 2 at 3.33 Å), 6 Ta (2 at 3.20 and 4 at 3.21 Å) and 4 Zr (2 at 3.30 and 2 at 3.40 Å)", "Ta": "2 Ta at 2.66 Å, 4 Al at 2.75 Å and 6 Zr (2 at 3.20 and 4 at 3.21 Å) [icosahedron]", "Al": "2 Al at 2.73 Å, 4 Ta at 2.75 Å and 6 Zr (4 at 3.13 and 2 at 3.33 Å) [icosahedron]"}, "lowest_mixture_of_other_formulas": [{"formula": "Zr4Al3", "space_group": "P6/mmm", "share_of_atoms": 0.583, "formation_energy_eV_per_atom": -0.512, "structure_is_from": "the Materials Project"}, {"formula": "Ta7Al", "space_group": "F4_132", "share_of_atoms": 0.267, "formation_energy_eV_per_atom": -0.124, "structure_is_from": "our own calculations"}, {"formula": "Ta2Al", "space_group": "P4_2/mnm", "share_of_atoms": 0.15, "formation_energy_eV_per_atom": -0.302, "structure_is_from": "the Materials Project"}], "energy_above_that_mixture_meV_per_atom": 80}, "structure": {"cell": {"a": 5.323, "b": 5.45, "c": 7.933}, "sites": [["Zr", "4e", 0, 0.25, 0.617], ["Ta", "4c", 0.25, 0.25, 0.25], ["Al", "4a", 0, 0, 0]], "relaxed_in": "r²SCAN", "before_relaxation": {"source": "a calculated one from the Alexandria database", "space_group": "Imma", "cell": {"a": 5.345, "b": 5.471, "c": 7.931}, "sites": [["Zr", "4e", 0, 0.25, 0.6178], ["Ta", "4c", 0.25, 0.25, 0.25], ["Al", "4a", 0, 0, 0]]}}, "notes_on_the_results": {"notes": ["This is the lowest state found from seven collinear starts. The list's distances and energies, per Zr, are from rougher runs with fewer k-points, on the structure relaxed from parallel spins. With the two compared states relaxed and with the full k-points, the lowest of them loses its moments."]}, "run_times": {"relaxation_and_ground_state": ["The learned potential PET-MAD, first guess at the structure, which DFT may not use (6 atoms): 12 s on 4 vCPUs (AMD EPYC).", "r²SCAN single point, 19 runs: from 7 s (6 atoms, 320 k-points, light settings) to 76 s (12 atoms, 150 k-points, spin-polarised, light settings) on 4 vCPUs (AMD EPYC), summing to 8.1 min.", "r²SCAN single point, 3 runs (12 atoms, 160 k-points, spin-polarised, light settings): 12 to 15 s each on 16 vCPUs (AMD EPYC), summing to 42 s.", "r²SCAN relaxation (6 atoms, 7×7×7 k-mesh, 6 steps): 15 s on 4 vCPUs (AMD EPYC).", "r²SCAN single point with band energies (6 atoms, 384 k-points, bands at 322 k-points): 9 s on 16 vCPUs (AMD EPYC).", "r²SCAN single point with density of states (6 atoms, 6×6×6 k-mesh, 12×12×12 k-mesh for the density of states): 11 s on 4 vCPUs (AMD EPYC).", "r²SCAN+SOC single point with density of states (6 atoms, 6×6×6 k-mesh, 12×12×12 k-mesh for the density of states): 16 s on 16 vCPUs (AMD EPYC).", "Together these used 53 vCPU-minutes."]}}